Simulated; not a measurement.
{"formula": "La4N2Se3", "space_group": "C2/m", "property": "effective masses", "method": {"name": "r²SCAN+rVV10 without spin–orbit coupling or phonons, as the bare bands' conductivity masses, averaged over each edge's carriers at 300 K", "program": "The DFT code and BoltzTraP2 26.3.1", "known_error": "In our tests against HSE06 with spin–orbit coupling, r²SCAN's mean masses were 8% off for the electrons of 12 semiconductors and 13% off for the holes of nine, which were mostly too light."}, "notes": ["A carrier's mass is the harmonic mean over directions.", "The distance to the next band is the least at one k-point, among the states within 0.1 eV of the edge.", "Coordinates of k are in the reciprocal axes of the conventional cell.", "The remaining notes are on the crystal's structure and ground state.", "The gap in r²SCAN+rVV10 is typically 20 to 30% too narrow, by our tests."], "caution": "The crystal's structure or ground state is in some doubt; see the notes after the results.", "values": {"electron_mass_mₑ": 0.74, "electron_masses_by_direction_mₑ": {"along b": 0.37, "at 14° from the normal to the bc plane": 0.96, "at 14° from c": 3.1}, "electron_density_of_states_mass_mₑ": 0.94, "effective_density_of_conduction_states_at_300_K_per_cm3": 2.3e+19, "conduction_bottom_at": "zone-boundary point k = (1, 0, 0)", "distance_to_the_next_conduction_band_eV": 1.22, "hole_mass_mₑ": 1.6, "hole_masses_by_direction_mₑ": {"at 17° from the normal to the ab plane": 1.0, "along b": 1.5, "at 17° from a": 4.6}, "hole_density_of_states_mass_mₑ": 3.9, "effective_density_of_valence_states_at_300_K_per_cm3": 1.9e+20, "valence_top_at": "Γ", "distance_to_the_next_valence_band_eV": 0.07}, "structure": {"cell": {"a": 13.732, "b": 4.157, "c": 9.704, "beta": 124.32}, "sites": [["La", "4i", 0.1131, 0, 0.3967], ["La", "4i", 0.3086, 0, 0.8698], ["N", "4i", 0.3084, 0, 0.6423], ["Se", "2a", 0, 0, 0], ["Se", "4i", 0.384, 0, 0.2664]], "relaxed_in": "r²SCAN+rVV10", "starting_structure": "a guess, made by putting other elements into another crystal's structure, and relaxing or resizing it with learned potentials"}, "ground_state": {"method": "r²SCAN+rVV10", "program": "dft", "energy_above_hull_meV_per_atom": 20, "magnetic_order": "none"}, "notes_on_the_results": {"notes": ["The remaining notes are on the crystal's structure and ground state.", "The crystal lies 20 meV per atom above another structure of this formula, one built by analogy with a form of Ce₄N₂Se₃, in space group Pnma.", "Another structure of this formula, one from the Materials Project in space group C2/c, lies 18 meV per atom below the crystal."]}, "run_times": {"this_property": ["r²SCAN+rVV10 single point with band energies, 5 runs (9 atoms, 48 k-points): from 10 s (bands at 69 k-points) to 15 s (bands at 320 k-points) on 16 vCPUs (AMD EPYC), summing to 65 s.", "r²SCAN+rVV10 single point with band energies (9 atoms, 48 k-points, bands at 46 k-points): 18 s on 4 vCPUs (AMD EPYC).", "BoltzTraP2, band interpolation and Boltzmann transport (9 atoms, 4 bands, 632 irreducible k-points): 24 s on 4 vCPUs (AMD EPYC).", "Together these used 20 vCPU-minutes."]}}